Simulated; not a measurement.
{"formula": "WFe6Al5", "space_group": "Cmmm", "property": "magnetocrystalline anisotropy and orbital moments", "method": {"name": "r²SCAN with spin–orbit coupling, in the projected form, by second variation, summed by tetrahedra, without the spins' canting", "program": "dft", "known_error": "On 20 ferromagnetic metals in our tests, given their measured structures and orders, it had the measured easy direction for 16 and the anisotropy constant within a factor of two for 10, but another order can reverse its sign. r²SCAN has no unique form for spins that can tilt. On 60 random magnets with small cells, in the DFT code but with smearing, older PAW data and coarser k-meshes, the spin–orbit part in its multicollinear form, which we trust less, differed from the projected form's by a median of 21%, and had the other sign for 6."}, "notes": ["With so heavy an element, second variation can be a third off a self-consistent result.", "The anisotropy is for 0 K, and includes the dipolar energy. We haven't tested the orbital moments against measurements.", "The remaining notes are on the crystal's structure and ground state.", "r²SCAN puts the magnetic metals Cr, Fe and Co too low in energy beside many of their compounds, so one that has been made can seem unstable, most of all where that element is among its competing phases.", "r²SCAN can give a metal moments that are too large, or that the real one lacks, and can choose the wrong order."], "structure": {"cell": {"a": 4.152, "b": 12.301, "c": 5.725}, "sites": [["W", "2a", 0, 0, 0], ["Fe", "4l", 0, 0.5, 0.2477], ["Fe", "8n", 0, 0.1668, 0.2536], ["Al", "2d", 0, 0, 0.5], ["Al", "4i", 0, 0.3344, 0], ["Al", "4j", 0, 0.3372, 0.5]], "relaxed_in": "r²SCAN", "starting_structure": "a calculated one from the Alexandria database"}, "values": {"anisotropy_constant_MJ_per_m3": 0.79, "anisotropy_energy_meV_per_magnetic_atom": 0.12, "easy_axis": "[0 0.12 1]", "hard_axis": "[0 1 −0.57]", "direction_is_clear_of_the_k_point_error": true, "orbital_moments_μB": {"spins along [0 0.12 1]": {"Fe1": 0.033, "Fe2": 0.057, "Al3": 0.0}, "spins along a": {"Fe1": 0.02, "Fe2": 0.066, "Al3": 0.004}}}, "ground_state": {"method": "r²SCAN", "program": "dft", "energy_above_hull_meV_per_atom": 75, "magnetic_order": "antiferromagnetic"}, "notes_on_the_results": {"notes": ["In the calculated order, spins are opposed in all of the Fe1–Fe1 pairs at 2.84 Å and in all at 2.89 Å. An element's sites are numbered as they come in the structure. The real crystal's pattern can be another.", "Spin–orbit coupling is added to the collinear state by second variation. In r²SCAN the spin moments within atomic spheres are Fe1 ±0.86, Fe2 ±1.86 μB.", "The easiest direction is [0 0.12 1]. Spins along a cost 0.120 meV per magnetic atom more, and along [0 1 −0.57], the hardest, 0.201. The barrier between the first two is K = 0.79 MJ/m³, to within about 0.04 from the k-points and how they are summed. The order has less symmetry than the crystal, and these directions are for one of its domains.", "In meV per magnetic atom, the energy along a less that along [0 0.12 1] is made of +0.113 from spin–orbit coupling in second variation with smearing, −0.003 from removing the smearing and +0.010 from the dipolar fields between the atoms (without a sample's shape). Half the change in each element's spin–orbit energy is W +0.054, Fe +0.052, Al +0.001. That splits what two elements cause together equally between them, and would add up to the first part if second order were exact.", "Orbital moments are means over a site's atoms, projected on orthogonalised (Löwdin) atomic orbitals, in second variation, and positive where parallel to the atom's spin.", "The dipolar part is summed over the spin density of the run without spin–orbit coupling. It leaves out each atom's field on itself, taking an atom to be all the points that lie nearest to it. With touching spheres as the atoms, it would be +0.008 meV per magnetic atom, in place of +0.010.", "In its projected form, r²SCAN sees the spin density only along the direction that is being tested, so a tilt of the spins away from that direction has no exchange field. Symmetry lets the spins cant when they lie along some of these directions. The projected form leaves out the energy of that canting, which can exceed the whole anisotropy, and reverse its sign.", "The moments in this calculation differ from the ground state's by up to 0.11 μB, so it may be in another electronic state, with another anisotropy.", "The finest k-mesh has 8,505 points. The directions' energies are summed on it by tetrahedra, which have no smearing but converge more slowly with the k-mesh. The density, the spin and orbital moments and the elements' shares have a Gaussian smearing of 0.1 eV. The PAW data and the cutoff, of 561 eV, are the defaults of the DFT code."]}, "run_times": {"this_property": ["r²SCAN single point (12 atoms, 315 k-points, spin-polarised): 77 s on 8 vCPUs (Intel Xeon).", "NumPy and SciPy, dipolar sum over the spin density: 7 s on 8 vCPUs (Intel Xeon).", "r²SCAN single point with force-theorem magnetic anisotropy, continued from the converged state, 2 runs (12 atoms, 315 k-points, spin-polarised): 11 min (2,520-point k-mesh for the non-self-consistent bands) and 28 min (8,505-point k-mesh for the non-self-consistent bands) on 8 vCPUs (Intel Xeon).", "Together these used 5.4 vCPU-hours."]}}